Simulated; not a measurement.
{"formula": "Al2SbAs", "space_group": "P-4m2", "property": "a dopant's or impurity's charge states, levels and formation energy", "of": {"defect": "Bi on Sb's site"}, "series": ["Guests on Sb's site in Al2SbAs (P-4m2)", "Bi on Sb's site in different crystals"], "results": {"r²SCAN+rVV10": {"method": {"name": "r²SCAN+rVV10 supercell at one k-point, searched from several starting structures in PBEsol, corrected for its size, and set against HSE06's band edges, with the energies of the states that are stable or nearly so from a larger supercell of 96 atoms at four k-points", "program": "VASP 6.6.1 for the supercells and the alignment of the band edges, and our DFT code for the host's permittivities, gap in HSE06 and competing phases, with our own scripts for the search, the relaxations and the size correction", "known_error": "As it's run here, against 16 measured levels of s and p elements on a site (12 in Si or Ge), this method was 0.09 eV off on average, or 7% of the gap (34% at worst), where guessing mid-gap is 31% off. That passed our mark. It gave no value for 2 more. The tests of the method as it's run here weren't blind: the calculation, and our rules for which values count, were refined after results on those cases had been seen, though nothing was fitted to them. Formation energies were checked only for 8 interstitial 3d metals in Si, and were 0.43 eV (16%) from measured ones on average, and mostly too low.", "formation_energies": "They are VASP's, all lowered by 0.06 eV, which is our DFT code's difference from it on single points at a charge of 0, each with its own elements. That is because VASP's PAW files here are lighter."}, "values": {"host_band_gap_in_HSE06_eV": 1.33, "stable_charges": [0], "transition_levels": [], "formation_energy_with_fermi_level_at_valence_band_top_eV": {"+2": 0.86, "+1": 0.3, "0": 0.17}, "formation_energy_with_fermi_level_in_mid_gap_eV": 0.17, "growth_for_these_energies": {"favours_the_defect": "most", "chemical_potentials_from_elements_at_0_K_eV": {"Bi": 0.0, "Sb": -0.48}, "in_equilibrium_with": ["the phases into which the crystal would decompose, in its place", "elemental Al", "elemental Bi", "solid AlSb from the Materials Project"]}}, "bader_charges": {"method": "Bader's partition of r²SCAN+rVV10's density in our DFT code, on VASP's structures and spins, in units of e. They are usually much smaller than formal charges.", "by_the_cell's_charge": {"0": {"guest": -1.76, "atom_that_it_replaces": -1.91, "nearest_neighbours": [{"element": "Al", "count": 4, "mean_charge": 1.95, "in_the_perfect_crystal": 1.99}]}}}, "second_code": {"method": "Our DFT code repeated the stable states in r²SCAN+rVV10 as single points on VASP's structures and spins, with its own PAW files and its own energies of the elements. It then searched each for a lower electronic state, with the spin free and the atoms held. The structures, the band edges, any change in a larger supercell and any hydrogen-like estimate are taken from the first calculation, so those aren't checked.", "formation_energy_from_the_elements_in_mid_gap": {"VASP_eV": 0.71, "dft_eV": 0.65, "difference_as_percent": -8.1}, "search_by_charge": {"0": "It found no state more than 0.05 eV lower."}}}, "HSE06": {"method": {"name": "HSE06 supercell at one k-point, with the atoms relaxed from where r²SCAN+rVV10 left them after a search in PBEsol, and corrected for its size, with r²SCAN+rVV10's changes of energy in a larger supercell of 96 atoms at four k-points", "program": "Our DFT code, after the semilocal runs in VASP 6.6.1, with our own scripts for the search, the relaxations and the size correction", "known_error": "As it's run here, against 18 measured levels of s and p elements on a site (13 in Si or Ge), this method was 0.08 eV off on average, or 9% of the gap (36% at worst), and mostly too high, where guessing mid-gap is 32% off. That passed our mark. The tests of the method as it's run here weren't blind: the calculation, and our rules for which values count, were refined after results on those cases had been seen, though nothing was fitted to them."}, "values": {"host_band_gap_eV": 1.34, "stable_charges": [0], "transition_levels": []}}, "DD-RSH-CAM": {"method": {"name": "DD-RSH-CAM supercell at one k-point, with the atoms relaxed from where r²SCAN+rVV10 left them after a search in PBEsol, and corrected for its size, with r²SCAN+rVV10's changes of energy in a larger supercell of 96 atoms at four k-points", "program": "Our DFT code, after the semilocal runs in VASP 6.6.1, with our own scripts for the search, the relaxations and the size correction", "known_error": "As it's run here, against 16 measured levels of s and p elements on a site (13 in Si or Ge), this method was 0.10 eV off on average, or 10% of the gap (42% at worst), and mostly too high, where guessing mid-gap is 31% off. That passed our mark. It gave no value for 2 more. The tests of the method as it's run here weren't blind: the calculation, and our rules for which values count, were refined after results on those cases had been seen, though nothing was fitted to them."}, "values": {"host_band_gap_eV": 1.42, "stable_charges": [0], "further_charges_may_be_stable": true, "transition_levels": []}}}, "agreement": "The functionals r²SCAN+rVV10, HSE06 and DD-RSH-CAM agree that this defect stays neutral, with no donor or acceptor level. Further charges may be stable in DD-RSH-CAM. These results aren't independent: the hybrids start from r²SCAN+rVV10's structures and spins, or from each other's, and try no other charge, and r²SCAN+rVV10 takes HSE06's band edges.", "formation_energy_from_the_elements_in_mid_gap": {"about": "The guest comes from its element at 0 K, and any atom that it replaces returns to its own, so no compound limits their chemical potentials. The Fermi level is in the middle of HSE06's gap, and each method has its own lowest charge there. The elements have r²SCAN's structures and magnetic orders in each method, but for weak moments and moves worth under 0.05 eV, and any change that r²SCAN found in a larger supercell is added in each. Unless it's noted otherwise, the r²SCAN and rev-vdW-DF2 values are VASP's, shifted by our DFT code's difference from it on single points in r²SCAN. The HSE06 value comes from the same code and supercells as its levels, with no dispersion forces. The rev-vdW-DF2 value comes from single points in VASP on r²SCAN's structures and spins, at each charge within 0.5 eV of the lowest in r²SCAN. HSE06's and rev-vdW-DF2's formation energies haven't been checked against measurements.", "r²SCAN+rVV10": {"program": "VASP, shifted towards our DFT code", "charge": 0, "energy_eV": 0.65}, "HSE06": {"program": "our DFT code", "charge": 0, "energy_eV": 0.65, "by_charge_with_fermi_level_at_valence_band_top_eV": {"0": 0.65}}, "rev-vdW-DF2": {"program": "VASP, shifted towards our DFT code", "charge": 0, "energy_eV": 0.61}, "agreement": {"on_the_sign": "they agree", "spread_eV": 0.04, "spread_as_percent_of_the_mean_size": 6}}, "explaining_quantities": {"about": "These are for the first supercell, and the charges that came out stable, except those whose energy is only an estimate. Each functional relaxes from the last one's structure, and stops once it's predicted to gain under 8 meV more (16 in r²SCAN, after its first step), so distances may be a few hundredths of an Å off its own minimum, or still the last one's. One k-point can split bonds that should be equal, by as much as 6% for a soft centre in a narrow gap, and so a splitting of that size doesn't show a real distortion. A guest's move off its site may be false too. Orbitals are Kohn–Sham ones at the supercell's one k-point, which misses the band edges, and count from that functional's own valence-band top with no correction for the cell's charge, so they aren't transition levels. The nearest atoms needn't all be bonded.", "host_band_edges_on_r²SCAN+rVV10's_structure_with_the_mean_potentials_aligned": {"r²SCAN+rVV10": {"valence_band_top_eV": 0.0, "conduction_band_bottom_eV": 1.02}, "HSE06": {"valence_band_top_eV": -0.25, "conduction_band_bottom_eV": 1.08}}, "host_static_permittivity_in_r²SCAN_principal_values": [11.1, 11.1, 11.2], "r²SCAN+rVV10": {"moments_and_shares": "within VASP's atomic spheres", "nearest_atoms_of_the_replaced_atom_Å": {"Al": [2.63, 2.63, 2.63, 2.63]}, "by_charge": {"0": {"no_atom_moved_in_this_functional": true, "nearest_atoms_Å": {"Al": [2.68, 2.68, 2.68, 2.68]}, "guest_off_its_site_Å": 0.0, "largest_move_of_a_host_atom_Å": 0.05, "the_cell's_moment_μB": 0, "highest_filled_orbital": {"eV": -0.25, "percent_on_the_guest": 23}, "lowest_empty_orbital": {"eV": 1.48, "percent_on_the_guest": 2}}}}, "HSE06": {"moments_and_shares": "Hirshfeld's and Voronoi's, in our DFT code", "nearest_atoms_of_the_replaced_atom_Å": {"Al": [2.62, 2.62, 2.63, 2.63]}, "by_charge": {"0": {"no_atom_moved_in_this_functional": true, "nearest_atoms_Å": {"Al": [2.67, 2.67, 2.68, 2.68]}, "guest_off_its_site_Å": 0.0, "largest_move_of_a_host_atom_Å": 0.05, "the_cell's_moment_μB": 0, "highest_filled_orbital": {"eV": -0.3, "percent_on_the_guest": 12}, "lowest_empty_orbital": {"eV": 1.83, "percent_on_the_guest": 1}}}}, "DD-RSH-CAM": {"moments_and_shares": "Hirshfeld's and Voronoi's, in our DFT code", "nearest_atoms_of_the_replaced_atom_Å": {"Al": [2.62, 2.62, 2.63, 2.63]}, "by_charge": {"+1": {"is_settled": false, "nearest_atoms_Å": {"Al": [2.69, 2.69, 2.75, 2.76]}, "guest_off_its_site_Å": 0.06, "largest_move_of_a_host_atom_Å": 0.12, "the_cell's_moment_μB": 1, "moment_on_the_guest_μB": 0.21, "highest_filled_orbital": {"eV": -0.35, "percent_on_the_guest": 5}, "lowest_empty_orbital": {"eV": 0.3, "percent_on_the_guest": 18}}, "0": {"no_atom_moved_in_this_functional": true, "nearest_atoms_Å": {"Al": [2.67, 2.67, 2.68, 2.68]}, "guest_off_its_site_Å": 0.0, "largest_move_of_a_host_atom_Å": 0.05, "the_cell's_moment_μB": 0, "highest_filled_orbital": {"eV": -0.3, "percent_on_the_guest": 12}, "lowest_empty_orbital": {"eV": 1.89, "percent_on_the_guest": 1}}}}}, "structure": {"host": {"relaxed_in": "r²SCAN+rVV10", "relaxed_by": "our DFT code", "cell": {"a": 4.179, "c": 5.918}, "sites": [["Al", "2g", 0, 0.5, 0.2691], ["Sb", "1a", 0, 0, 0], ["As", "1c", 0.5, 0.5, 0.5]], "starting_structure": "an ordered model of a disordered alloy, made by putting other elements into a structure from the Materials Project or the Crystallography Open Database and relaxing it with the learned potential PET-OMat"}, "defect_in_r²SCAN+rVV10": {"supercell_vectors_Å": [[-4.179, -8.358, -5.918], [4.179, -8.358, 5.918], [-8.358, 4.179, 5.918]], "the_16_nearest_atoms_from_the_guest_by_charge_Å": {"0": [["Al", 0.0, 2.12, 1.63], ["Al", 0.0, -2.12, 1.63], ["Al", 2.13, 0.0, -1.64], ["Al", -2.13, 0.0, -1.64], ["Sb", 0.01, -4.18, 0.0], ["Sb", 0.0, 4.18, 0.0], ["Sb", 4.19, 0.01, 0.01], ["Sb", -4.19, 0.0, 0.0], ["As", -2.1, 2.1, 2.97], ["As", 2.1, -2.09, 2.97], ["As", -2.1, -2.1, 2.97], ["As", 2.09, 2.1, -2.97], ["As", 2.1, 2.1, 2.97], ["As", 2.09, -2.1, -2.97], ["As", -2.1, 2.09, -2.97], ["As", -2.1, -2.1, -2.97]]}}}, "notes": {"on all the methods": ["Charges from +2 to −2 were calculated, in a supercell of 48 atoms whose images lie 11.1 Å apart. There, at one mean-value k-point, away from Γ, VASP relaxed 24 defect structures with PBEsol, and then, with r²SCAN+rVV10, the best at each charge that the defect held. A relaxation stops, often at its first step in the second functional, once it is predicted to gain under 4 meV more in the first or 8 meV in the second (16 after its first step), and that gain is counted. One that runs out of steps may have up to 50 meV left. The size correction (after Kumagai and Oba) uses a static permittivity of 11.1 to 11.2 by axis. Of the structures in PBEsol, 8 began from random distortions, at charges of +1 and 0. Where PBEsol left other forms near the best there, the lowest few were relaxed in r²SCAN+rVV10 too. That stage found no clearly lower state that is counted.", "Spin–orbit coupling is left out, and could move a level in the 6p shell of Bi by half an eV or more, though hardly one in its 6s shell.", "An electron that might trap itself beside it wasn't sought.", "Only the nearest neighbours are listed, so longer bonds may be left out.", "Every value leaves out spin–orbit coupling, which in r²SCAN+rVV10 narrows the host's gap by 0.17 eV (17%).", "The host was relaxed with its symmetry kept. On a coarser k-mesh that both codes took, VASP's gap with the supercell's PAW files differs from our DFT code's in HSE06 by +0.025 eV (+1.9%), and in DD-RSH-CAM by +0.101 eV (+7.2%). The conduction-band bottom is set by our DFT code's gap, so depths below it from VASP's cells would change by as much against VASP's own.", "DD-RSH-CAM's share of exact exchange comes from the electronic permittivity in r²SCAN, and wasn't made self-consistent. Fitted to the screening in the random-phase approximation on r²SCAN's bands, its inverse range is 1.17 Å⁻¹.", "The search can still miss a lower structure. In 91 settled defects of a random sample, twelve further random starting structures at each charge that they held lowered the least energy at some Fermi level by over 0.1 eV in 11, in r²SCAN's first supercell. The median of those falls was 0.4 eV (17% of the gap), and the largest 1.9 eV. Counting unstable charges too, 27 of 424 states fell by over 0.1 eV. This record's values include no such further random structures.", "To scale any error here, 0.1 eV is 7.5% of this crystal's gap in HSE06. The tests and other runs of ours that the methods' notes cite mostly used earlier builds of the programs."], "on r²SCAN+rVV10": ["Aligned by the mean electrostatic potential, HSE06's valence-band top lies 0.25 eV below r²SCAN+rVV10's, and its conduction-band bottom 0.06 eV above r²SCAN+rVV10's, whose gap is 1.02 eV with the supercell's settings. Unless it is said below, a deep level stays put while those edges move, so its depth changes by that edge's shift.", "With r²SCAN+rVV10, VASP also relaxed the states that are stable or nearly so in a larger supercell, of 96 atoms whose images lie 14.5 Å apart, and corrected them likewise. That changed their energies by −0.16 eV at +1 and 0.00 eV at 0. In that cell they and the perfect crystal were last relaxed with four k-points in place of one, which by itself changed their energies by up to 0.01 eV, except that a state with a trapped or a widely spread carrier kept one, and takes that change from a state without it. The results include those changes, while the structures are the first cell's. Any other charge takes the change of the nearest one that was repeated. Counting from the valence-band top, the first cell alone gave no level in the gap.", "The defect is neutral at every Fermi level, with no level in the gap. No positive state was found to be stable in the gap (though the crossing (+1/0) lies only 0.13 eV inside the valence band).", "At a charge of 0, it has 4 Al at 2.68 Å, where Sb had 4 Al at 2.63 Å.", "These energies put the crystal 37 meV per atom above its competing phases of other formulas, so it is taken as level with them, which narrows the chemical potentials' range or fixes them.", "At a charge of +2 and +1, where it isn't stable, the last carriers may be the band's own, which only so small a cell holds near the defect.", "The chemical potentials rest on energies at 0 K in r²SCAN+rVV10, by our DFT code, of the elements, the host and any competing phases, each relaxed within its symmetry and searched for lower magnetic states in small cells. Those phases were picked from lists of known and predicted crystals by earlier calculations and learned potentials' estimates, so one may have been missed. Unmeasured cells that seem to be only the host with a little of the guest weren't counted."], "on HSE06": ["Our DFT code then relaxed the perfect cell and three of the defect's structures in HSE06, on the same lattice but without dispersion forces. The perfect cell's atoms moved by up to 0.01 Å, which gained 0.01 eV, and the defect's structures were given the same moves beforehand. The valence-band top and the gap of 1.34 eV are HSE06's by our DFT code for the crystal's own cell, whose atoms were relaxed likewise, but on a k-mesh and with its symmetry kept. That widened the gap by 0.01 eV.", "At each structure's end our DFT code searched for a lower electronic state, with the net spin free. The atoms were held in that search, so it can miss a state that is lower only once they have moved. For the states that count it found none more than 0.03 eV lower.", "With r²SCAN+rVV10, VASP also relaxed the states that are stable or nearly so in a larger supercell, of 96 atoms whose images lie 14.5 Å apart, and corrected them likewise. That changed their energies by −0.16 eV at +1 and 0.00 eV at 0. In that cell they and the perfect crystal were last relaxed with four k-points in place of one, which by itself changed their energies by up to 0.01 eV, except that a state with a trapped or a widely spread carrier kept one, and takes that change from a state without it. HSE06 wasn't run in that cell, and its energies at those charges are given the same changes. Any other charge takes the change of the nearest one that was repeated.", "The defect is neutral at every Fermi level, with no level found in the gap. No positive state was found to be stable in the gap (though the crossing (+1/0) lies only 0.04 eV inside the valence band). No negative state was found to be stable in the gap.", "Counting from the valence-band top, the study from r²SCAN+rVV10's energies, in HSE06's gap of 1.33 eV on r²SCAN's structure, has no level in the gap.", "At a charge of 0, it has 4 Al at 2.68 Å, where Sb had 4 Al at 2.62 Å.", "The defect's own relaxation in HSE06 gained 0.05 eV at +2, 0.02 eV at +1 and 0.00 eV at 0."], "on DD-RSH-CAM": ["Our DFT code then relaxed the perfect cell and three of the defect's structures in DD-RSH-CAM, on the same lattice but without dispersion forces. The perfect cell's atoms moved by up to 0.01 Å, which gained 0.00 eV, and the defect's structures were given the same moves beforehand. The valence-band top and the gap of 1.42 eV are DD-RSH-CAM's by our DFT code for the crystal's own cell, whose atoms were relaxed likewise, but on a k-mesh and with its symmetry kept. That widened the gap by 0.01 eV. DD-RSH-CAM's share of exact exchange falls from 100% at short range to 11% at long range, which is the inverse of the crystal's electronic permittivity, and is half way between at 0.4 Å.", "A carrier is widely spread in the hybrid. In so small a cell such a hole's exchange with itself and the size correction tend to make its level too deep, and it may really be shallow. The levels beside a charge of +1 aren't settled.", "A charge of +1 isn't counted, since its last carriers are probably the band's own, which only so small a cell holds near the defect.", "At each structure's end our DFT code searched for a lower electronic state, with the net spin free. The atoms were held in that search, so it can miss a state that is lower only once they have moved. For the states that count it found none more than 0.03 eV lower.", "With r²SCAN+rVV10, VASP also relaxed the states that are stable or nearly so in a larger supercell, of 96 atoms whose images lie 14.5 Å apart, and corrected them likewise. That changed their energies by −0.16 eV at +1 and 0.00 eV at 0. In that cell they and the perfect crystal were last relaxed with four k-points in place of one, which by itself changed their energies by up to 0.01 eV, except that a state with a trapped or a widely spread carrier kept one, and takes that change from a state without it. DD-RSH-CAM wasn't run in that cell, and its energies at those charges are given the same changes. Any other charge takes the change of the nearest one that was repeated.", "As the Fermi level rises through the gap, the defect's charge seems to go from +1 to 0. (+1/0) isn't settled, and came out 0.03 eV above the valence-band top and 1.39 eV below the conduction-band bottom. No negative state was found to be stable in the gap.", "Counting from the valence-band top, the study from r²SCAN+rVV10's energies, in HSE06's gap of 1.3 eV, has no level in the gap.", "At a charge of 0, it has 4 Al at 2.68 Å, where Sb had 4 Al at 2.62 Å. At a charge of +1, with one unpaired electron and 62% of the atoms' spin on one Bi and three Sb, it has 4 Al at 2.69 to 2.76 Å, where Sb had 4 Al at 2.62 Å.", "The defect's own relaxation in DD-RSH-CAM gained 0.03 eV at +2, 0.01 eV at +1 and 0.00 eV at 0. At a charge of +1 a carrier has a wide orbital, which in so small a cell gains up to 0.18 eV too much by exchange with itself, so it may be bound that much less."]}, "run_times": ["HSE06 single point, with a search for lower states, in our DFT code (48 atoms): 80 s on 8 vCPUs (AMD EPYC).", "HSE06 relaxation, with a search for lower states, in our DFT code, 4 runs (48 atoms): 55 to 297 s each on 8 vCPUs (AMD EPYC, Intel Xeon).", "HSE06 band edges of the host in our DFT code (4 atoms): 5 s on 16 vCPUs (AMD EPYC).", "HSE06 relaxation of the host's own cell in our DFT code (4 atoms): 9 s on 8 vCPUs (AMD EPYC).", "HSE06 band edges of the host in our DFT code (4 atoms): 7 s on 8 vCPUs (AMD EPYC).", "DD-RSH-CAM single point, with a search for lower states, in our DFT code (48 atoms): 116 s on 8 vCPUs (AMD EPYC).", "DD-RSH-CAM relaxation, with a search for lower states, in our DFT code, 4 runs (48 atoms): 111 to 1,025 s each on 8 vCPUs (AMD EPYC, Intel Xeon).", "DD-RSH-CAM band edges of the host in our DFT code (4 atoms): 6 s on 16 vCPUs (AMD EPYC).", "DD-RSH-CAM relaxation of the host's own cell in our DFT code (4 atoms): 16 s on 8 vCPUs (Intel Xeon).", "DD-RSH-CAM band edges of the host in our DFT code (4 atoms): 11 s on 8 vCPUs (AMD EPYC).", "HSE06 single point of a reference in our DFT code, 2 runs (2 atoms): 16 to 18 s each on 8 vCPUs (AMD EPYC).", "r²SCAN+rVV10 single point, with a search for lower states, in our DFT code, 2 runs (48 atoms): 30 to 125 s each on 8 vCPUs (AMD EPYC, Intel Xeon).", "r²SCAN+rVV10 single point of a reference in our DFT code, 2 runs (2 atoms): 4 to 18 s each on 8 vCPUs (AMD EPYC, Intel Xeon)."]}